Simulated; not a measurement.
{"formula": "In4As3Se", "space_group": "I-42m", "property": "dilute substitutional solute", "of": {"solute": "N", "on_the_site_of": "Se"}, "method": {"name": "r²SCAN+rVV10 supercell, relaxed in a fixed cell and corrected for its strain", "program": "dft", "known_error": "In pure non-magnetic metals, plain r²SCAN missed 22 measured heats of solution by 0.13 eV on average and up to 0.5, 32 changes of volume by 0.6 Å³ and up to 3.8, with transition metals' the worst, and 18 bindings with a vacancy by 0.07 eV and up to 0.2, and all three heats at saturation were 0.3 to 0.7 eV too high; no compound was checked."}, "notes": ["One atom of N took the place of one of Se in a supercell of 48 atoms that repeats every 11.6 Å, and the atoms were relaxed in the fixed cell."], "values": {"replaces": "Se", "heat_of_solution_from_its_element_eV": -0.63, "chemical_potential_of_the_replaced_atom_for_that_heat_from_its_element_eV": -1.31, "heat_of_solution_at_saturation_eV": -0.32, "change_of_volume_Å3_per_solute_atom": -49.4}, "structure": {"cell": {"a": 6.181, "c": 12.36}, "sites": [["In", "8i", 0.2431, 0.2431, 0.1281], ["As", "2a", 0, 0, 0], ["As", "4d", 0, 0.5, 0.25], ["Se", "2b", 0, 0, 0.5]], "relaxed_in": "r²SCAN+rVV10", "starting_structure": "a calculated one from the Materials Project"}, "ground_state": {"method": "r²SCAN+rVV10", "program": "dft", "energy_above_hull_meV_per_atom": 104, "magnetic_order": "none"}, "notes_on_the_results": {"notes": ["Its heat of solution on Se is −0.63 eV, counted from N₂ molecules, so dissolving it gives off heat. By these energies the host lies above a mixture of other phases, and so can't grow in equilibrium. The conditions that those would set stand in for its growth, and of them the one that favours the solute most is taken, with a chemical potential, counted from the element at 0 K, of −1.31 eV for Se, in equilibrium with elemental In and solid InSe from the Materials Project. At saturation the heat on Se is −0.32 eV, with chemical potentials, counted from the elements at 0 K, of 0.00 eV for N and −1.01 eV for Se, in equilibrium with solid InSe from the Materials Project and solid InN from the Materials Project. With little or no cost even then, it may dissolve far beyond the dilute limit, or form a compound that isn't listed. The other elements' sites weren't calculated, and may be cheaper. The host lies 104 meV per atom above its competing phases of other formulas, and is taken as level with them for the chemical potentials, which is a convention: setting them by the host and some of those phases could move a heat by many times that much.", "Relaxing moves the nearest atoms: 4 In by 0.51 Å inwards. The N stays on the site, and as nearest neighbours has 4 In at 2.24 Å. By the cell's stress and the host's bulk modulus, each atom of N would shrink the crystal by 49.4 Å³, or 167% of a mean atom's volume. For the fixed cell's strain, 0.18 eV has been taken off its energy there. For a large misfit, larger cells changed the heats by up to 0.2 eV in our three tests, and may change them by more. This state has no moments, and no run started with one on the solute.", "No site between the atoms was calculated. The cell was relaxed again after the N had been pushed 0.3 Å off its place, so that no symmetry could hold it. That gained no more than 0.02 eV. A lower form may still have been missed. Zero-point motion and the entropy of vibrations are left out."]}, "run_times": {"this_property": ["Choice of a supercell: 2 s on 16 vCPUs (AMD EPYC).", "r²SCAN+rVV10 single point (8 atoms, 720 k-points): 4 s on one H100 GPU.", "r²SCAN+rVV10 single point, 3 runs: from 61 s (8 atoms, 720 k-points) to 7.9 min (48 atoms, 120 k-points) on 16 vCPUs (Intel Xeon), summing to 10 min.", "r²SCAN+rVV10 relaxation in a fixed cell, 3 runs (48 atoms, 12 k-points): from 2.0 min to 2.2 min (both of those: 6 steps) on 16 vCPUs (Intel Xeon), summing to 6.2 min.", "Together these used 4.4 vCPU-hours and 4 s of an H100.", "Its runs, timed or not, include those on the perfect crystal, but not any shared ones behind its elements' energies and its competing phases."]}}